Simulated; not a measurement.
{"formula": "LaCuOS", "space_group": "P4/nmm", "property": "self-trapping of a carrier as a small polaron", "of": {"carrier": "electron"}, "method": {"name": "r²SCAN supercell at one k-point, searched from several distortions in PBEsol, with the carrier's self-interaction avoided by taking its energy from an orbital of the distorted, neutral cell and its forces from a run with a twentieth of it, and corrected for the cell's size", "program": "VASP 6.6.1, with our DFT code for the permittivities, and pydefect 0.10.1 for the correction", "known_error": "In 34 cases in oxides and halides, of which only three were free holes, it agreed with measurement on whether a carrier traps itself."}, "notes": ["The remaining notes are on the crystal's structure and ground state.", "r²SCAN puts Cu's and Ag's filled d levels too high, so such a compound's gap is typically 0.6 to 1.1 eV too narrow, and can close."], "structure": {"origin_choice": 2, "cell": {"a": 3.98, "c": 8.536}, "sites": [["La", "2c", 0.25, 0.25, 0.3515], ["Cu", "2a", 0.75, 0.25, 0], ["O", "2b", 0.75, 0.25, 0.5], ["S", "2c", 0.25, 0.25, 0.8419]], "relaxed_in": "r²SCAN", "starting_structure": "a measured one from the Crystallography Open Database"}, "values": {"trapping_energy_eV": 0.0}, "ground_state": {"method": "r²SCAN", "program": "our DFT code", "energy_above_hull_meV_per_atom": 0, "magnetic_order": "none"}, "notes_on_the_results": {"notes": ["The supercell has 64 atoms, and its images lie 11.3 Å apart. In that cell, at one mean-value k-point, away from Γ, VASP relaxed three starting distortions with PBEsol, in which none bound the electron, and then the likeliest of them with r²SCAN. In r²SCAN, at that k-point, the undistorted cell's lowest empty orbital is 66% on La and 27% on Cu, counting only what lies within spheres about the atoms, which would miss much of it if it is s-like.", "No self-trapped electron was found. Held on and around one Cu (one with 4 S neighbours), it costs 0.37 eV more than a free electron at the conduction-band bottom, and is on the verge of spreading out. So the trapping energy is given as 0. A large polaron, wider than the cell, isn't ruled out.", "A starting distortion around a single atom was calculated for La and Cu, and for no other element. Much of the conduction-band bottom lies on La, whose 4f levels r²SCAN puts too low, so the result is less certain than usual."]}, "run_times": {"this_property": ["Our DFT code, r²SCAN single point (8 atoms, 64 k-points): 6 s on 4 vCPUs (AMD EPYC).", "Our DFT code, r²SCAN DFPT Γ-point phonons, permittivity and Born charges with their ground state (8 atoms, 100 k-points, further k-points of its own for the field's response): 33 s on 16 vCPUs (AMD EPYC).", "pydefect, finite-size charge corrections: 3 s on 4 vCPUs (AMD EPYC)."]}}